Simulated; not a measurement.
{"title": "A matched pair for the selective deposition of ZrO₂: ZrCp(NMe₂)₃, with BuSH as the inhibitor, on TiN(100) and on Si₃N₄", "precursor": "ZrCp(NMe₂)₃ [(cyclopentadienyl)tris(dimethylamido)zirconium]", "inhibitor": "BuSH [butanethiol]", "co-reactant": "H₂O [water]", "series": ["Selective deposition: each precursor, after BuSH [butanethiol], on two surfaces. The first is bare TiN(100), and the second is amorphous Si₃N₄ with 4.3 NH₂ and 4.3 NH per nm²"], "method": "Plane-wave PAW DFT, on periodic slabs. Learned potentials quenched any glass and proposed the poses and paths, and r²SCAN+rVV10 refined the lowest, so it gives the structures, bond lengths and charges. The other functionals' energies are single points on those structures, with hybrids only where the slab has a gap. A lower pose or path may exist, and only a few sorts of first reaction were searched. On a layer those were up to three sorts at what is left of the surface, and one attack on the inhibitor.", "known_errors": "Such calculations failed our test of whether they predict a measured selectivity. A kinetic rule, which we fixed beforehand, turned their energies into a call of growth on one surface, on the other, or with no selectivity. It was right for 22 of 50 published cases (44%), where always saying “no selectivity” is right for 25. Of the 25 selective cases it got 6 and had 3 backwards, and it called 9 of the other 25 selective. Where all the functionals agreed it was right for 19 of 38. On 24 further cases it got 11, as does that same guess. This tests the slabs, the energies and that rule together, and says nothing of any one energy's accuracy. The simpler comparisons of rates that are given here weren't tested themselves, and neither they nor the methods' agreement should be read as a forecast of whether or where a film grows. Each surface is one small, ideal patch, which is taken to stay as it is. A rate is that of the most reactive site that was found, however scarce, so a face with few such sites can seem as reactive as one with many. Steps, grain boundaries, dirt, later reactions, the precursor's decomposition in the gas and the growth of nuclei are left out, so a ratio of first steps' rates isn't a film's selectivity. This method's transition states missed our check against measurements: r²SCAN+rVV10 put 18 of 19, mostly of small molecules on silicon and metals, lower against the gas than experiments do, and was off by 0.38 eV on average (76% of their mean size, or 3.7 decades in a rate at 250 °C), and rev-vdW-DF2 by 0.30 eV (59%). A second check judged r²SCAN+rVV10's mean errors by pass marks that we fixed beforehand. Its measurements are mostly of small molecules, and its desorptions mostly of weakly bound ones, near 200 K. The 55 free-energy barriers to desorption from metals were 22% off, mostly too high, which passes, but is no better than guessing one value for all (rev-vdW-DF2 was 30% off, mostly too low, and misses). Without Au and Ag r²SCAN+rVV10's error is 32%, which would miss. The 31 on bare oxides and graphite were 18% off, which passes (rev-vdW-DF2 was 29% off, and misses). The 20 prefactors of desorption were 1.5 decades off, mostly too high, which only just passes, but is no better than guessing one value for all. The 16 free-energy barriers to a first reaction on metals were 26% off, mostly too low, which misses (rev-vdW-DF2 was 26% off, mostly too low, and misses). The 14 free-energy barriers to a layer's decomposition on metals were 51% off, mostly too high, which misses, and is no better than guessing one value for all (rev-vdW-DF2 was 50% off, and misses). The worst was four times too high, in a perfect layer that left its fragments no free site, and 3 more layers gave no value. The 10 chances that a precursor reacts at a collision were 4.2 decades off, too high in 8, which misses, and is no better than guessing one value for all (rev-vdW-DF2 was 4.0 decades off, too high in 8, and misses). About half of those references are our estimates from the dose that saturates a face, whereas the calculation is for its best site. The 12 chances that H₂ or CH₄ reacts at a collision with a metal were 1.6 decades off, too high in 12, which passes (rev-vdW-DF2 was 1.0 decades off, too high in 10, and passes). The 43 full layers' densities were 27% off, which misses. On metals the outcome was right for 42 of 43 molecules that react on heating, and 18 of 27 that leave whole, which misses. Another 5 of its slowest cases hadn't ended. No rate was checked for a precursor of Mo, Ru or Hf, on a native oxide, or for any precursor on a layer. The Si₃N₄ slab isn't in its lowest form. The values here count from the slab as it was prepared, unless they say otherwise.", "definitions": "Energies are electronic ones, in eV, with no zero-point term. A binding energy, a top and a reaction energy count from the surface and the molecule apart, and are negative where they lie lower. A reaction's top is its highest saddle, or what stands in for one, and its products may lie higher still. Its barrier is that top above the whole molecule's bound state, as it's given. No barrier was searched between that state and the gas or a path's start, so the desorption barrier is taken as the binding's size. A reaction's values are those of the site where its path was followed, and its product may lie lower at another. A table of the fastest reaction's rates takes each method's own fastest at each temperature. But on a layer each reaction's way in from the gas was followed too, and gives the top where it's the harder step. A layer's loss counts from the intact layer, with any co-reactant apart. It's that of one of the better-held molecules, so a weaker one may go sooner, and the last ones later. A method that has no value for it is given r²SCAN+rVV10's in the fates. Those and the uptakes are a freshly dosed layer's, before any co-reactant. A star marks what is bound to the surface, and ·H a molecule or ligand that has taken up a hydrogen.", "rates": {"about": "Rates are by transition-state theory, from each named method's energies on r²SCAN+rVV10's structures, with a value for each temperature. The spread is the range of the methods' logarithms. rev-vdW-DF2 and optB88-vdW are close kin, so their agreement shows little. Gases are ideal, with their translation, rigid rotation, symmetry number and spin. Calculated vibrations are r²SCAN+rVV10's harmonic ones, of the whole molecule and of the surface's light atoms that it engages. A small imaginary one counts as real, and any under 50 cm⁻¹ is raised to that. Estimated vibrations come from a rule of ours, which turns a gas's rigid motions into soft vibrations and is fitted to calculated ones, so their prefactors are only typical ones. On 919 calculated states, most of them outside that fit, it misses the free energy's thermal part by 12% on average (about 13-fold in a rate at 280 °C), and by far more with bulky ligands, so it's shifted to match a like calculated state where there is one. For a bulky precursor that is bonded or reacting on an insulator's layer, that shift instead comes from fits of ours to how tightly its structure is held, made on about 4,000 calculated states. With each face left out in turn, they miss those states' thermal part by 5% on average (about threefold in a rate at 250 °C). They're less sure in the most crowded states, and at a top that is no saddle. On a conductor's layer the same fits are used, and are less sure, since they were made on insulators. They're corrected there by half of their mean miss on the clean face, for that precursor or else for others. Every site is taken to cover 0.2 nm², to match the calculated one, to ignore its neighbours and to trap each molecule that strikes it while it's empty. Desorption follows from that by detailed balance. “At once” marks a constant over kT/h, about 10¹³ s⁻¹, where this theory fails and no spread is given. A reaction's rate is how fast an unreacted site is converted for good, if that were its only reaction. A product can fall back until its by-product leaves, or until a further step uses it up, which is assumed to take a second. Only the time that a site spends unreacted is counted, so a rate can exceed that step's. A layer's group that leaves as a molecule counts as lost only once it's in the gas. An H atom that splits off an arriving molecule on a metal is assumed not to return. The rate includes the wait for a molecule, so it can't exceed the collisions, and methods that all reach that limit may still differ on the barrier. Tunnelling, other conformers and a weakly bound molecule's free gliding are left out, so the spread isn't the whole error. These are single steps on an ideal face, and not rates of growth.", "celsius": [150, 250, 350], "pressures_Pa": {"precursor": 10, "inhibitor": 100, "co-reactant": 100}}, "surfaces": {"TiN(100)": {"is": "bare TiN(100)", "work_function_eV": {"r²SCAN+rVV10": 2.79}}, "Si₃N₄": {"is": "amorphous Si₃N₄ with 4.3 NH₂ and 4.3 NH per nm²", "note": "This is one patch of 1.2 nm² of one glass, whose sites differ from each other and from other patches'. Its top has tetrahedra that share an edge, which may be unusually reactive.", "slab's_band_edges_from_the_vacuum_eV": {"r²SCAN+rVV10": {"highest_filled": -4.53, "lowest_empty": -0.76}, "HSE06-D3(BJ)": {"highest_filled": -5.15, "lowest_empty": -0.75}}}}, "precursor_on_the_clean_surfaces": {"TiN(100)": {"cell": "1.16 nm², 104 atoms before the gas, 3×3 k-points and 510 eV", "doubts": ["Some of these results are doubtful; see the notes after them."], "whole_molecule": {"held_by": "1 bond between its Zr and the face's N and 3 bonds between its N and the face's Ti", "shortest_distances_Å": {"its Zr to the face's N": 2.37, "its N to the face's Ti": 2.25}, "its_most_stretched_bond": "Zr–N, by 13%", "bader_charge_of_the_bound_molecule_e": -0.39, "binding_energy_eV": {"r²SCAN+rVV10": -2.45, "rev-vdW-DF2": -1.95, "optB88-vdW": -2.25, "spread": "0.50 eV (20%)"}, "vibrations": "calculated", "desorption": {"log10_prefactor_per_second_at_250_C": 23.4, "log10_rate_constant_per_second": {"r²SCAN+rVV10": [-4.3, 1.0, 4.6], "rev-vdW-DF2": [1.7, 5.8, 8.6], "optB88-vdW": [-2.0, 2.9, 6.2], "spread": [6.0, 4.8, 4.0]}}}, "fastest_reaction_by_r²SCAN+rVV10_at_250_C": {"equation": "ZrCp(NMe₂)₃ → Zr(C₅H₅)(NMe₂)₂* + NMe₂*", "doubts": ["Some of these results are doubtful; see the notes after them."], "sort": "scission of its Zr–NMe₂ bond", "lengths_at_its_top_Å": {"Zr–N, parting": 3.66}, "bader_charge_of_the_gas's_atoms_at_its_end_e": -0.5, "reaction_energy_eV": {"r²SCAN+rVV10": -2.86, "rev-vdW-DF2": -2.38, "optB88-vdW": -2.7, "spread": "0.48 eV (17%)"}, "vibrations": "calculated", "log10_prefactor_per_second_at_250_C": 12.4, "notes_on_the_results": {"doubts": ["One of its bonds parts where no saddle was located, so its saddle is that of another stage.", "On its path the molecule comes near its periodic image, so the values include that contact."]}}, "other_reactions": [{"equation": "ZrCp(NMe₂)₃ → Zr(NMe₂)₃* + C₅H₅*", "doubts": ["Some of these results are doubtful; see the notes after them."], "r²SCAN+rVV10": {"reaction_energy_eV": -2.18}, "notes_on_the_results": {"doubts": ["Its top is a constrained structure, and no saddle.", "At 250 °C its product mostly falls back.", "On its path the molecule comes near its periodic image, so the values include that contact."]}}, {"equation": "ZrCp(NMe₂)₃ → C₁₁H₂₂N₃Zr* + H*, by C–H scission, with the H going to the face's N", "doubts": ["Some of these results are doubtful; see the notes after them."], "r²SCAN+rVV10": {"reaction_energy_eV": -1.41}, "notes_on_the_results": {"doubts": ["At 250 °C its product mostly falls back.", "On its path the molecule comes near its periodic image, so the values include that contact.", "Its reaction energy is that of a lower form of the product, to which no way was calculated."]}}], "notes_on_the_results": {"doubts": ["The bound molecule comes within 2.9 Å of its periodic image, so its energy includes that contact."]}}, "Si₃N₄": {"cell": "1.16 nm², 105 atoms before the gas, 1×1 k-points and 510 eV", "whole_molecule": {"held_by": "1 hydrogen bond between its N and the face's H", "shortest_distances_Å": {"its N to the face's H": 2.1}, "bader_charge_of_the_bound_molecule_e": 0.0, "binding_energy_eV": {"r²SCAN+rVV10": -1.1, "rev-vdW-DF2": -0.97, "optB88-vdW": -1.3, "HSE06-D3(BJ)": -1.22, "ωB97M-V": -1.22, "spread": "0.33 eV (30%)"}, "vibrations": "calculated", "desorption": {"log10_prefactor_per_second_at_250_C": 19.1, "log10_rate_constant_per_second": {"r²SCAN+rVV10": [7.3, 9.6, 11.1], "rev-vdW-DF2": [8.8, 10.8, 12.1], "optB88-vdW": [4.9, 7.7, 9.5], "HSE06-D3(BJ)": [5.8, 8.4, 10.1], "ωB97M-V": [5.9, 8.5, 10.1], "spread": [3.9, 3.1, 2.6]}}}, "fastest_reaction_by_r²SCAN+rVV10_at_250_C": {"equation": "N–H* + ZrCp(NMe₂)₃ → N–Zr(C₅H₅)(NMe₂)₂* + HNMe₂", "sort": "exchange of its NMe₂ with the face's N–H", "lengths_at_its_top_Å": {"N–H, parting": 1.25, "H–N, forming": 1.35, "Zr–N, forming": 2.59}, "reaction_energy_with_the_by_product_in_the_gas_eV": {"r²SCAN+rVV10": -0.82, "rev-vdW-DF2": -0.72, "optB88-vdW": -0.95, "HSE06-D3(BJ)": -1.05, "ωB97M-V": -0.99, "spread": "0.33 eV (40%)"}, "desorption_barrier_of_the_by_product_eV": {"r²SCAN+rVV10": 0.28, "rev-vdW-DF2": 0.16, "optB88-vdW": 0.27, "HSE06-D3(BJ)": 0.17, "ωB97M-V": 0.33, "spread": "0.17 eV (61%)"}, "vibrations": "calculated", "log10_prefactor_per_second_at_250_C": 10.9}, "other_reactions": [{"equation": "N–H* + ZrCp(NMe₂)₃ → N–Zr(NMe₂)₃* + CpH", "r²SCAN+rVV10": {"reaction_energy_with_the_by_product_in_the_gas_eV": -0.12}, "notes_on_the_results": {"doubts": ["A neighbouring proton served, and at the path's end its group hasn't got the reacting group's own in return."]}}, {"equation": "ZrCp(NMe₂)₃ → ZrC₁₁H₂₃N₃*, with new covalent bonds, with further changes of bonds", "doubts": ["Some of these results are doubtful; see the notes after them."], "r²SCAN+rVV10": {"reaction_energy_eV": -1.54}, "notes_on_the_results": {"doubts": ["Bonds other than its own changed too, and the energies include that.", "Its reaction energy is that of a lower form of the product, to which no way was calculated."]}}]}}, "inhibitor_on_the_clean_surfaces": {"TiN(100)": {"cell": "1.16 nm², 104 atoms before the gas, 3×3 k-points and 510 eV", "whole_molecule": {"held_by": "1 bond between its S and the face's Ti", "shortest_distances_Å": {"its S to the face's Ti": 2.68}, "bader_charge_of_the_bound_molecule_e": -0.04, "binding_energy_eV": {"r²SCAN+rVV10": -1.06, "rev-vdW-DF2": -0.93, "optB88-vdW": -1.07, "spread": "0.14 eV (13%)"}, "vibrations": "calculated", "desorption": {"log10_prefactor_per_second_at_250_C": 17.6, "log10_rate_constant_per_second": {"r²SCAN+rVV10": [6.0, 8.3, 9.8], "rev-vdW-DF2": [7.6, 9.6, 10.8], "optB88-vdW": [5.9, 8.2, 9.7], "spread": [1.7, 1.4, 1.1]}}}, "fastest_reaction_by_r²SCAN+rVV10_at_250_C": {"equation": "BuSH → SBu* + H*, by S–H scission, with the H going to the face's N", "doubts": ["Some of these results are doubtful; see the notes after them."], "sort": "scission of its S–H bond at the face's N", "lengths_at_its_top_Å": {"S–H, parting": 1.55, "H–N, forming": 1.45}, "bader_charge_of_the_gas's_atoms_at_its_end_e": -0.27, "vibrations": "calculated and estimated", "log10_prefactor_per_second_at_250_C": 13.4, "notes_on_the_results": {"doubts": ["By r²SCAN+rVV10 at 250 °C its H could return within a second, so its rate holds only if that H is carried off."]}}, "other_reactions": [{"equation": "BuSH → SBu* + H*, by S–H scission, on the face's metal atoms"}, {"equation": "BuSH → SH* + C₄H₉*"}]}, "Si₃N₄": {"cell": "1.16 nm², 105 atoms before the gas, 1×1 k-points and 510 eV", "whole_molecule": {"held_by": "1 hydrogen bond between its H and the face's N and 1 hydrogen bond between its S and the face's H", "shortest_distances_Å": {"its H to the face's N": 2.03, "its S to the face's H": 2.5}, "bader_charge_of_the_bound_molecule_e": -0.04, "binding_energy_eV": {"r²SCAN+rVV10": -0.77, "rev-vdW-DF2": -0.71, "optB88-vdW": -0.87, "HSE06-D3(BJ)": -0.88, "ωB97M-V": -0.77, "spread": "0.17 eV (22%)"}, "vibrations": "calculated", "desorption": {"log10_prefactor_per_second_at_250_C": 17.4, "log10_rate_constant_per_second": {"r²SCAN+rVV10": [9.4, 10.9, 11.9], "rev-vdW-DF2": [10.1, 11.5, 12.4], "optB88-vdW": [8.2, 9.9, 11.1], "HSE06-D3(BJ)": [8.0, 9.8, 11.0], "ωB97M-V": [9.4, 10.9, 11.9], "spread": [2.1, 1.7, 1.4]}}}, "fastest_reaction_by_r²SCAN+rVV10_at_250_C": {"equation": "NH₂* + BuSH → SBu* + NH₃", "sort": "condensation of its S–H with the face's N–H group", "lengths_at_its_top_Å": {"S–H, parting": 2.42, "H–N, forming": 1.02, "Si–S, forming": 2.84}, "reaction_energy_with_the_by_product_in_the_gas_eV": {"r²SCAN+rVV10": -0.19, "rev-vdW-DF2": -0.22, "optB88-vdW": -0.29, "HSE06-D3(BJ)": -0.34, "ωB97M-V": -0.2, "spread": "0.15 eV (79%)"}, "the_same_with_the_product_settled_to_a_lower_form_which_the_rates_do_not_use_eV": {"r²SCAN+rVV10": -0.32, "rev-vdW-DF2": -0.33, "optB88-vdW": -0.42, "HSE06-D3(BJ)": -0.46, "ωB97M-V": -0.36, "spread": "0.14 eV (44%)"}, "desorption_barrier_of_the_by_product_eV": {"r²SCAN+rVV10": 0.54, "rev-vdW-DF2": 0.51, "optB88-vdW": 0.57, "HSE06-D3(BJ)": 0.56, "ωB97M-V": 0.55, "spread": "0.06 eV (11%)"}, "vibrations": "calculated", "log10_prefactor_per_second_at_250_C": 11.6}, "other_reactions": [{"equation": "BuSH → SBu* + H*, by S–H scission, opening one of the face's Si–N bonds", "notes_on_the_results": {"doubts": ["At 250 °C its product mostly falls back."]}}]}}, "inhibitor_layers": {"TiN(100)": {"form": "a layer of C₄H₉S from BuSH, held by S–Ti bonds (BuSH → C₄H₉S* + ½ H₂)", "doubts": ["Some of these results are doubtful; see the notes after them."], "molecules_in_the_cell": 10, "molecules_per_nm2": 5.6, "height_Å": 7.6, "bonds_to_the_face": {"S–Ti": {"for_each_molecule": 1.8, "mean_Å": 2.59}}, "share_of_the_face_hidden_from_above": 1.0, "widest_opening_from_above_Å": 0.1, "widest_opening_with_one_missing_Å": 0.3, "energy_of_adding_the_first_eV": {"r²SCAN+rVV10": -1.57, "rev-vdW-DF2": -1.33, "optB88-vdW": -1.49, "spread": "0.24 eV (15%)"}, "loss_by_heat": {"equation": "C₄H₉S* → C₄H₉* + S*", "doubts": ["Like thiolates on this face pass their alkyl to a neighbour's S, over far lower tops. No such path was calculated here, so the layer may go sooner than this.", "Some of these results are doubtful; see the notes after them."], "reaction_energy_eV": {"r²SCAN+rVV10": 2.25, "rev-vdW-DF2": 2.47, "optB88-vdW": 2.38, "spread": "0.22 eV (10%)"}, "vibrations": "calculated and estimated", "notes_on_the_results": {"doubts": ["By r²SCAN+rVV10 at 250 °C its product mostly falls back, so its rate of crossing is an upper limit on its decomposing by this path.", "A stretch of its way has no located saddle, and a higher one may lie there.", "In C₄H₉S* → C₄H₉* + S* nothing was followed to the gas. Its products lie where the path ended, which may be far above their lowest places. So the molecule may decompose nearly as fast as it crosses that top.", "The layer is crowded, in that its weakest molecule gains up to 0.6 eV less than a lone one in r²SCAN+rVV10. Any one molecule's loss can relieve that, so a fast loss may only thin the layer."]}}, "loss_by_H₂O": {"equation": "C₄H₉S* + H₂O → BuSH + OH*", "doubts": ["Some of these results are doubtful; see the notes after them."], "reaction_energy_with_the_by_product_in_the_gas_eV": {"r²SCAN+rVV10": 0.36, "rev-vdW-DF2": 0.4, "optB88-vdW": 0.53, "spread": "0.17 eV (47%)"}, "vibrations": "calculated", "log10_rate_per_molecule_per_second": {"r²SCAN+rVV10": [4.9], "rev-vdW-DF2": [4.6, 4.9, 4.6], "optB88-vdW": [3.1, 4.0, 4.5]}, "notes_on_the_results": {"doubts": ["This is of H₂O's binding. The face has rearranged under the bound molecule, in that 1 of its Ti–S bonds parted. The binding includes that, and no barrier to it was searched for.", "The layer is crowded, in that its weakest molecule gains up to 0.6 eV less than a lone one in r²SCAN+rVV10. Any one molecule's loss can relieve that, so a fast loss may only thin the layer."]}}, "notes_on_the_results": {"doubts": ["The program warned of the cell with 8 molecules (density in vacuum).", "The program warned of the cell with 10 molecules (density in vacuum).", "The program warned of the cell with 11 molecules (density in vacuum)."]}}, "Si₃N₄": {"height_Å": 4.0, "bonds_to_the_face": {"S–Si": {"for_each_molecule": 1.0, "mean_Å": 2.16}}, "share_of_the_face_hidden_from_above": 0.75, "widest_opening_with_one_missing_Å": 5.9, "face's_protons_left_in_the_cell": {"N–H": 9}, "energy_of_adding_the_first_eV": {"r²SCAN+rVV10": -0.42, "rev-vdW-DF2": -0.42, "optB88-vdW": -0.54, "HSE06-D3(BJ)": -0.61, "ωB97M-V": -0.45, "spread": "0.19 eV (45%)"}, "notes_on_the_results": {"doubts": ["By r²SCAN+rVV10 this form wouldn't be taken up in 100 s at 100 Pa and then stay for a second, between 100 and 300 °C, so the layer may not form."]}}}, "precursor_on_a_full_layer": {"TiN(100)": {"cell": "1.78 nm², with 300 atoms in the slab and its layer, 2×2 k-points and a cutoff of 510 eV", "not_searched": ["The clean face's reaction ZrCp(NMe₂)₃ → C₁₁H₂₂N₃Zr* + H*, by C–H scission, with the H going to the face's N wasn't searched here.", "The clean face's reaction ZrCp(NMe₂)₃ → Zr(NMe₂)₃* + C₅H₅* wasn't searched here."], "whole_molecule": {"held_by": "no bond or hydrogen bond, going by distances", "shortest_distances_Å": {"its H to an inhibitor's H": 2.16}, "height_of_its_Zr_above_the_undisturbed_layer's_highest_heavy_atom_Å": 4.1, "bader_charge_of_the_bound_molecule_e": 0.01, "binding_energy_eV": {"r²SCAN+rVV10": -0.55, "rev-vdW-DF2": -0.48, "optB88-vdW": -0.76, "spread": "0.28 eV (51%)"}, "vibrations": "estimated", "desorption": {"log10_rate_constant_per_second": {"r²SCAN+rVV10": ["at once", "at once", "at once"], "rev-vdW-DF2": ["at once", "at once", "at once"], "optB88-vdW": [11.3, 12.8, "at once"]}}}, "notes_on_the_results": {"doubts": ["The search met a form of the layer that lies 0.61 eV below the one that it was given, and its energies count from that."]}}, "Si₃N₄": "It wasn't calculated, since this layer isn't shown to stay at any of these temperatures, by any of the methods."}, "precursor_on_a_layer_with_one_molecule_missing": {"Si₃N₄": "It wasn't calculated, since this layer isn't shown to stay at any of these temperatures, by any of the methods."}, "comparison": {"about": "These are calculated steps on ideal slabs, and no forecast of whether or where a film grows, even where the methods agree. A rule that we built on such steps called 22 of 50 published cases of selective deposition rightly (44%), where always saying “no selectivity” gets 25. What follows comes from the same states as the rates above. The precursor's uptake is how often an empty site gains it for at least a second. Where the bound molecule stays that long, every collision is assumed to count, less any that a calculated saddle before that state turns back. Otherwise it's the collisions times the chance of its likeliest reaction that leaves its central atom there. It has a range where a product can fall back or carry that atom off, or where the whole molecule, if it ignored its neighbours, would fill most sites but leaves within a second, as the further step that uses that state up takes a second or no time. Where r²SCAN+rVV10 has a by-product leave within that second, its calculated exit is the further step, and gives no range. By our own criterion the inhibitor stays where a lone molecule takes the layer's form within 100 s at 100 Pa, and then can't return to the gas within a second. A form that loses an H to a metal, or an acidic one to a bare metallic nitride's N or a metal's adsorbed O (whose hop to the metal is assumed), stays instead unless it's over 0.2 eV uphill in free energy, with that H adsorbed or gone as H₂ at 0.1 Pa, and always where we lack the H's energy. The layer is then taken to be complete, unless heat removes one of its molecules, or takes one over the top of a scission on a metal (other than a β hydrogen's), within a second, which may only thin it, and the precursor then has no rate. Nor has it where a form that wouldn't last crosses such a top, or loses one of two fragments other than H, sooner than it returns to the gas. Otherwise, where no form stays the surface is taken to be clean, though a few molecules may still break there, and where only another form does, whose layer wasn't calculated, the precursor has no rate. A layer is full by our own cut-off on what a further molecule gains, and a missing molecule's site is as it was before the inhibitor came. Further bonds, cross-links and reactions of a molecule's leftover ligands are left out, and only a few sorts of loss were searched. A form that has given off a by-product is assumed not to return, though on a hydroxylated oxide it might, by taking a neighbouring OH's proton.", "the_inhibitor's_fate": {"TiN(100)": {"note": "These leave out a possible way of decomposing, which wasn't searched.", "r²SCAN+rVV10": ["stays", "stays", "stays"], "rev-vdW-DF2": ["stays", "stays", "stays"], "optB88-vdW": ["stays", "stays", "stays"]}, "Si₃N₄": {"r²SCAN+rVV10": ["reacts too slowly to stay", "reacts too slowly to stay", "reacts too slowly to stay"], "rev-vdW-DF2": ["reacts too slowly to stay", "reacts too slowly to stay", "reacts too slowly to stay"], "optB88-vdW": ["reacts too slowly to stay", "reacts too slowly to stay", "reacts too slowly to stay"], "HSE06-D3(BJ)": ["reacts too slowly to stay", "reacts too slowly to stay", "reacts too slowly to stay"], "ωB97M-V": ["reacts too slowly to stay", "reacts too slowly to stay", "reacts too slowly to stay"]}}, "log10_of_the_precursor's_uptake_on_TiN(100)_over_that_on_Si₃N₄": {"without the inhibitor": {"r²SCAN+rVV10": [1.3, 2.6, 3.3], "rev-vdW-DF2": [3.4, 3.2, "1.3 to 2.3"], "optB88-vdW": [0.2, 1.3, 1.2], "spread": [3.2, 1.9, 2.1]}}, "at_250_C": {"the inhibitor": "By r²SCAN+rVV10, on TiN(100) the inhibitor stays, and on Si₃N₄ it reacts too slowly to stay. On TiN(100) the layer's form lasts only if the H that it loses is carried off. On TiN(100) H₂O removes a better-held molecule of the layer in about 10^-5 s (C₄H₉S* + H₂O → BuSH + OH*, +0.4 eV), which may only thin it, as it's crowded. What that leaves can differ from the calculated gap. On TiN(100) the layer may decompose far sooner than calculated, by a scission that wasn't searched. On Si₃N₄ the inhibitor would react in about 10^4.7 s, so a longer dose or a slightly lower barrier would leave some of it.", "without the inhibitor": "By r²SCAN+rVV10, on TiN(100) the precursor is taken up by reacting (ZrCp(NMe₂)₃ → Zr(C₅H₅)(NMe₂)₂* + NMe₂*), at about 10^4 s⁻¹. On TiN(100) part of that reaction's way has no calculated top, so the rate may be too high. On Si₃N₄ the precursor is taken up by reacting (N–H* + ZrCp(NMe₂)₃ → N–Zr(C₅H₅)(NMe₂)₂* + HNMe₂), at about 10^1 s⁻¹. Its calculated uptake is at least tenfold faster on TiN(100) by all 3 methods. It's over 1 s⁻¹ on both by r²SCAN+rVV10 and optB88-vdW."}}, "run_times": {"about": "Measured hours of all the calculations that this pair draws on, most of which other records share. A card is a GPU.", "programs": ["dft", "dft", "PET-MAD-S 1.6.0", "simple-dftd3 1.7"], "r²SCAN+rVV10": {"core_hours": 2721.16}, "rev-vdW-DF2": {"core_hours": 168.04}, "optB88-vdW": {"core_hours": 208.11}, "HSE06-D3(BJ)": {"core_hours": 11.04, "card_hours": 0.07}, "ωB97M-V": {"core_hours": 32.32, "card_hours": 0.13}, "searches, and other runs": {"core_hours": 1133.09, "card_hours": 0.24}}}